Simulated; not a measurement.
{"formula": "La3FeAlS7", "space_group": "P6_3", "property": "orbital make-up of the electronic states", "method": {"name": "r²SCAN, with Löwdin's projections of the states", "program": "our DFT code", "known_error": "In our tests on 61 crystals, our DFT code and VASP agreed within 0.05 eV on a centre and 1 point on a share nine times in ten, but another choice of orbitals often changes a share by 10 to 60% of itself, and typically moves a centre by 0.1 eV, or by 0.3 for an early metal's d and 0.7 for a metal's p."}, "notes": ["Our DFT code projects the states on free atoms' orbitals, made orthogonal by Löwdin's method, and our own script averages over energy, so counts and shares are approximate.", "A shell's centre is the mean energy of the middle 80% of its filled states, over all its element's atoms, and its marks are the means around their 10% and 90% points. Its count includes its share of the bonds, so a formally empty shell has one too.", "Energies are from the valence-band top, and states are counted down to −12 eV, or −17 for La 5d, Al 3p and S 3p. A shell may have gaps between its marks, so its centre is a mean and needn't be a level. Weight in a distant band can pull a mark far out, and the centre too.", "The shares of the highest filled and the lowest empty state are means over any states that are degenerate with them. Those within 0.3 eV can differ, since a flatter band nearby can outweigh that state.", "The rest of the states lies in shells that aren't named, such as most elements' outer s, or in no orbital, as between the atoms. Most metals' empty p shells aren't projected on, so their neighbours' counts and shares take in part of that weight.", "The d shell of La is wide enough to take in part of the neighbours' states, so its weight in the filled states can be too high.", "The f shell of La is empty in the free atom, so its count is mixed in from other states, and its weight in the filled states depends much on the projection.", "r²SCAN puts the empty f levels of La too low, so their share of the lowest empty states can be too high.", "The remaining notes are on the crystal's structure and ground state.", "r²SCAN can choose the wrong magnetic order, or give one to a crystal that really has none."], "caution": "The crystal's structure or ground state is in some doubt; see the notes after the results.", "structure": {"cell": {"a": 10.192, "c": 6.09}, "sites": [["La", "6c", 0.1407, 0.3738, 0], ["Fe", "2a", 0, 0, 0.2925], ["Al", "2b", "1/3", "2/3", 0.421], ["S", "2b", "1/3", "2/3", 0.7849], ["S", "6c", 0.0872, 0.2284, 0.5486], ["S", "6c", 0.1014, 0.5815, 0.2765]], "relaxed_in": "r²SCAN", "starting_structure": "a calculated one from the Materials Project"}, "values": {"filled_shells": {"La 5d": {"electrons_per_atom": 1.7, "centre_eV": null, "lower_mark_eV": null, "upper_mark_eV": -2.0}, "La 4f": {"electrons_per_atom": 0.2, "centre_eV": -2.36, "lower_mark_eV": -4.0, "upper_mark_eV": -1.2}, "Fe 3d": {"electrons_per_atom": 6.4, "centre_eV": -3.24, "lower_mark_eV": -4.9, "upper_mark_eV": -0.5}, "Al 3p": {"electrons_per_atom": 1.6, "centre_eV": null, "lower_mark_eV": null, "upper_mark_eV": -2.9}, "S 3p": {"electrons_per_atom": 4.7, "centre_eV": -3.05, "lower_mark_eV": -5.0, "upper_mark_eV": -1.6}}, "shares_within_0.3_eV_of_the_valence_band_top_percent": {"Fe 3d": 77, "S 3p": 15, "La 5d": 4, "La 4f": 2, "the rest": 2}, "shares_within_0.3_eV_of_the_conduction_band_bottom_percent": {"Fe 3d": 78, "S 3p": 9, "La 5d": 6, "La 4f": 3, "the rest": 4}, "shares_of_the_highest_filled_state_percent": {"Fe 3d": 72, "S 3p": 22, "La 5d": 3, "La 4f": 2, "the rest": 2}, "shares_of_the_lowest_empty_state_percent": {"Fe 3d": 73, "La 5d": 10, "S 3p": 8, "La 4f": 5, "the rest": 4}}, "ground_state": {"method": "r²SCAN", "program": "our DFT code", "energy_above_hull_meV_per_atom": 0, "magnetic_order": "antiferromagnetic", "kind_of_order_is_decided_in_this_method": false}, "notes_on_the_results": {"notes": ["Part of La 5d lies far down, among the s bands, which pull its lower mark down to −12.5 eV, and can pull its centre too, which comes out at −4.35 eV, so neither is given as a value.", "Part of Al 3p lies far down, among the s bands, which pull its lower mark down to −12.7 eV, and can pull its centre too, which comes out at −7.00 eV, so neither is given as a value.", "The remaining notes are on the crystal's structure and ground state.", "The magnetic order is undecided, since the states that were compared may fill their orbitals differently.", "A distortion to a lower symmetry strains the crystal by up to 0.6% and shifts atoms by up to 0.04 Å, which is averaged out in the structure that is given.", "Without a U, the gap in r²SCAN of a compound with moments on an open d shell can be several times too narrow."]}, "run_times": {"this_property": ["Our DFT code, r²SCAN single point with density of states (24 atoms, 80 k-points, 441-point k-mesh for the density of states, spin-polarised): 12 min on 16 vCPUs (AMD EPYC)."]}}